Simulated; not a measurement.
{"formula": "BaMg2Bi2", "space_group": "P-3m1", "property": "spin–orbit splittings at the band edges", "method": {"name": "r²SCAN with spin–orbit coupling", "program": "dft", "known_error": "In our tests on 11 semiconductors with no atom heavier than tellurium, r²SCAN's split-off energies were typically 5% under the measured ones (in Carrier and Wei, arXiv:cond-mat/0403409), while its gaps are usually too narrow, and its spin splittings have had only one test against measurement (Sakano et al., arXiv:1205.3005)."}, "notes": ["The bands, and so the gap, were made self-consistent with spin–orbit coupling, with no atom moved.", "The crystal has an inversion, which with time reversal keeps every level twofold, so no band's spins are split.", "The remaining notes are on the crystal's structure and ground state.", "The ground state's two gaps alone don't show whether spin–orbit coupling has inverted the bands.", "Without spin–orbit coupling, the gap in r²SCAN+rVV10 of a compound of Pb, Bi or Po can be far wider than the real one, as it is in PbTe and Bi₂Te₃.", "With spin–orbit coupling a gap in r²SCAN+rVV10 is usually too narrow, unless the bands are inverted, so it needn't be nearer the real one than the gap without."], "caution": "Some of these results are doubtful; see the notes after them.", "values": {"r²SCAN_gap_without_the_coupling_eV": 1.09, "r²SCAN_gap_with_the_coupling_eV": 0.5, "valence_top_at": "Γ", "conduction_bottom_at": "M", "valence_spin_splitting_meV": 0, "valence_spin_splitting_coefficient_α_eV_Å": 0, "conduction_spin_splitting_meV": 0, "conduction_spin_splitting_coefficient_α_eV_Å": 0}, "structure": {"cell": {"a": 4.864, "c": 8.247}, "sites": [["Ba", "1a", 0, 0, 0], ["Mg", "2d", "1/3", "2/3", 0.3779], ["Bi", "2d", "1/3", "2/3", 0.7355]], "relaxed_in": "r²SCAN+rVV10", "starting_structure": "a measured one from the Crystallography Open Database"}, "ground_state": {"method": "r²SCAN+rVV10", "program": "dft", "energy_above_hull_meV_per_atom": 0, "magnetic_order": "none"}, "notes_on_the_results": {"notes": ["In so narrow a gap the coupling may have inverted the bands, which this calculation doesn't check.", "Without the coupling, the valence edge at Γ has three levels within 86 meV. With it, the second pair of levels there lies 57 meV lower than the first, and the third 1.19 eV lower. The closest fit to one threefold level has a split-off energy of 1.15 eV. That doesn't count as a value, since without the coupling another level lies 998 meV lower, and the coupling here may be strong enough to mingle the two.", "Without the coupling, the conduction edge isn't a threefold level that lies clear of the other bands, so it gets no split-off energy."]}, "run_times": {"this_property": ["r²SCAN single point, 2 runs (5 atoms): 3 s (75 k-points) and 9 s (288 k-points) on 4 vCPUs (Intel Xeon).", "r²SCAN single point with band energies, 3 runs (5 atoms, 75 k-points): from 3 s (bands at 12 k-points) to 6 s (bands at 39 k-points) on 4 vCPUs (Intel Xeon), summing to 14 s.", "r²SCAN+SOC single point with band energies (5 atoms, 75 k-points, with a search for the band edges): 88 s on 16 vCPUs (AMD EPYC).", "Together these used 25 vCPU-minutes."]}}